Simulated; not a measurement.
{"formula": "Mg2HgSe3", "space_group": "Cc", "property": "surface energy and band edges", "of": {"face": "(1 1 0)", "terminations": ["Hg, with Se at 0.25 Å and Hg at 1.05 Å beneath it as cut", "Se, with Mg at 0.18 Å and Se at 1.01 Å beneath it as cut"]}, "method": {"name": "r²SCAN+rVV10 on a slab", "program": "dft"}, "notes": ["The cut breaks 5.6 Hg–Se (2.66 to 2.67 Å) and 3.8 Mg–Se (2.56 Å) bonds per nm², for the two new faces together.", "The slab's two sides differ, so its energy and stress are their means, and any pair of numbers is in the order of the terminations.", "The slab is bare and stoichiometric. A learned potential (PET-OMat) chose its cut.", "The values leave out spin–orbit coupling.", "The remaining notes are on the crystal's structure and ground state.", "The gap in r²SCAN+rVV10 is typically 20 to 30% too narrow, by our tests."], "caution": "Some of these results are doubtful; see the notes after them.", "values": {"mean_surface_energy_J_per_m2": null, "ionisation_energy_eV": null, "electron_affinity_eV": null}, "structure": {"cell": {"a": 7.337, "b": 12.709, "c": 7.361, "beta": 109.6}, "sites": [["Mg", "4a", 0, 0.0821, 0], ["Mg", "4a", 0.0043, 0.2491, 0.5003], ["Hg", "4a", 0.0036, 0.4137, -0.0001], ["Se", "4a", 0.3707, 0.0876, 0.116], ["Se", "4a", 0.3745, 0.2571, 0.6309], ["Se", "4a", 0.3896, 0.4161, 0.1309]], "relaxed_in": "r²SCAN+rVV10", "starting_structure": "a calculated one from the Alexandria database", "slab": {"atoms": 36, "thickness_A": 18.2, "surface_cell": {"a": 7.34, "b": 7.36, "gamma": 80.3}}}, "ground_state": {"method": "r²SCAN+rVV10", "program": "dft", "energy_above_hull_meV_per_atom": 33, "magnetic_order": "none"}, "notes_on_the_results": {"notes": ["As cut, the slab has an electric field inside, from a polar cut or from charge that passes between its sides, and it wasn't relaxed. Another termination of this face needn't have one. Such a field tilts a slab's levels, and makes its energy depend on its thickness. So its figures are unreliable, and none is given as a value."], "on_the_method": {"known_error": "None applies, since it gives no value."}}, "run_times": {"this_property": ["The learned potential PET-OMat, first guess at the structure, which DFT may not use (12 atoms): 9 s on 4 vCPUs (Intel Xeon).", "The learned potential PET-OMat, screening and relaxations of candidate slabs, 4 runs (at most 128 atoms): from 62 s (1 face) to 3.6 min (15 faces) on 16 vCPUs, summing to 6.8 min.", "r²SCAN+rVV10 relaxation in a fixed cell (24 atoms, 9 k-points, cell with vacuum, 5 steps): 5.2 min on 4 vCPUs (AMD EPYC 7R43).", "r²SCAN+rVV10 relaxation in a fixed cell, 5 runs (cell with vacuum): from 38 s (36 atoms, 9 k-points, 5 steps) to 1.7 min (96 atoms, 3 k-points, 4 steps) on 16 vCPUs (AMD EPYC), summing to 5.7 min.", "r²SCAN+rVV10 single point, 8 runs: from 13 s (12 atoms, 36 k-points) to 3.0 min (24 atoms, 9 k-points, cell with vacuum) on 4 vCPUs, summing to 7.7 min.", "r²SCAN+rVV10 single point, 12 runs: from 26 s (60 atoms, 2 k-points, cell with vacuum) to 4.3 min (36 atoms, 64 k-points, cell with vacuum) on 16 vCPUs (AMD EPYC), summing to 17 min.", "r²SCAN+rVV10 single point with band energies, 3 runs (cell with vacuum): from 59 s (36 atoms, 9 k-points, bands at 20 k-points) to 4.3 min (96 atoms, 4 k-points, bands at 12 k-points) on 16 vCPUs (AMD EPYC), summing to 9.0 min.", "r²SCAN+rVV10 single point with band energies (12 atoms, 3×3×3 k-mesh, bands at 1 k-point): 14 s on 4 vCPUs (AMD EPYC).", "HSE06 single point with band energies (12 atoms, 3×3×3 k-mesh, bands at 2 k-points): 37 s on 16 vCPUs (AMD EPYC).", "HSE06 single point, 3 runs (cell with vacuum): from 4.8 min (60 atoms, 1 k-point) to 53 min (60 atoms, 2 k-points) on 16 vCPUs (AMD EPYC), summing to 63 min.", "Together these used 28 vCPU-hours.", "These runs were for 5 cuts of its faces together."]}}